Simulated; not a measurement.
{"formula": "Hf3Ni4Bi4", "space_group": "I-42m", "property": "point defect", "of": {"defect": "C on Bi's site", "site": ["Bi", "4e", 0, 0, 0.2686]}, "method": {"name": "r²SCAN supercell at one k-point, searched from several starting structures in PBEsol, corrected for its size, and set against HSE06's band edges", "program": "VASP 6.6.1, with our DFT code for the band edges and the permittivity, and pydefect 0.10.1 for the correction", "known_error": "Twenty-four acceptors' levels were 0.26 eV from measured ones on average, and mostly too deep; formation energies were 0.5 eV off for Schottky and Frenkel pairs, nearly all in halides, and a like calculation of neutral oxygen vacancies was 0.8 eV off."}, "notes": ["The remaining notes are on the crystal's structure and ground state.", "Without spin–orbit coupling, the gap in r²SCAN of a compound of Pb, Bi or Po can be far wider than the real one, as it is in PbTe and Bi₂Te₃."], "caution": "Some of these results are doubtful; see the notes after them.", "structure": {"cell": {"a": 6.18, "c": 12.161}, "sites": [["Hf", "2a", 0, 0, 0], ["Hf", "4d", 0, 0.5, 0.25], ["Ni", "8i", 0.2339, 0.2339, 0.1305], ["Bi", "4c", 0, 0.5, 0], ["Bi", "4e", 0, 0, 0.2686]], "relaxed_in": "r²SCAN", "starting_structure": "a calculated one from the Open Quantum Materials Database"}, "values": {"host_band_gap_eV": 0.56, "stable_charges": [1, 0], "transition_levels": [{"charges": "+1/0", "above_valence_band_eV": 0.29, "below_conduction_band_eV": 0.27}], "formation_energy_with_fermi_level_at_valence_band_top_eV": {"+3": 6.28, "+2": 5.87, "+1": 5.55, "0": 5.84, "-1": 6.4}, "formation_energy_with_fermi_level_in_mid_gap_eV": 5.83, "growth_for_these_energies": {"favours_the_defect": "most", "chemical_potentials_from_elements_at_0_K_eV": {"C": -1.49, "Bi": 0.0}, "in_equilibrium_with": ["elemental Bi", "solid HfNi₃ from the Materials Project", "solid Hf₂CBi₂ from Alexandria"]}, "unpaired_electrons": {"+1": 0, "0": 1}}, "ground_state": {"method": "r²SCAN", "program": "our DFT code", "energy_above_hull_meV_per_atom": 0, "magnetic_order": "none"}, "notes_on_the_results": {"notes": ["Charges from +3 to −1 were calculated, in a supercell of 55 atoms whose images lie 11.5 Å apart. There, at one mean-value k-point, away from Γ, VASP relaxed 17 defect structures with PBEsol, and then, with r²SCAN, the best at each charge that the defect held. A relaxation stops, often at its first step in the second functional, once it is predicted to gain under 4 meV more in the first or 8 meV in the second, and that gain is counted. One that runs out of steps may have up to 50 meV left. The size correction (after Kumagai and Oba) uses a static permittivity of 24 to 25 by axis. Of two sites it is on the one that is lowest at a charge of −1, by 0.78 eV in PBEsol. Its other charges were started only there, and on another site its levels may differ.", "Aligned by the mean electrostatic potential, HSE06's valence-band top lies 0.13 eV below r²SCAN's, and its conduction-band bottom 0.06 eV below r²SCAN's, whose gap is 0.49 eV with the supercell's settings. These values leave out spin–orbit coupling, which hardly changes the ground state's gap. Unless it is said below, a deep level stays put while those edges move, so its depth changes by that edge's shift.", "No negative state was found to be stable in the gap (though the crossing (0/−1) lies only 0.01 eV inside the conduction band).", "At a charge of 0, with one unpaired electron and 52% of the atoms' spin on two Ni and one C, it has 3 Ni at 1.99 to 2.64 Å and 2 Hf at 2.52 to 2.55 Å, where Bi had 4 Ni at 2.64 Å and 4 Hf at 3.10 Å (of which 2 Hf are now 3.58 Å away and 1 Ni is now 3.64 Å away), and lies 1.0 Å off the site. At a charge of +1, it has 3 Ni at 1.98 to 2.23 Å and 2 Hf at 2.54 Å, where Bi had 4 Ni at 2.64 Å and 4 Hf at 3.10 Å (of which 2 Hf are now 3.65 to 3.69 Å away and 1 Ni is now 3.61 Å away), and lies 1.0 Å off the site.", "At a charge of −1 it or the atoms near it can rearrange, but the best such structure that was found misses being stable by 0.01 eV where it comes nearest: it has 2 Ni at 2.05 Å and 4 Hf at 2.83 to 3.00 Å, where Bi had 4 Ni at 2.64 Å and 4 Hf at 3.10 Å (of which 2 Ni are now 2.94 to 3.08 Å away), and lies 0.7 Å off the site.", "At a charge of +3 and +2, where it isn't stable, the last carriers may be the band's own, which only so small a cell holds near the defect. Only the nearest neighbours are listed, so longer bonds may be left out."]}, "run_times": {"this_property": ["Our DFT code, r²SCAN single point (11 atoms, 36 k-points): 15 s on 4 vCPUs (Intel Xeon).", "Our DFT code, HSE06 single point with band energies (11 atoms, 75 k-points, bands at 8 k-points): 2.6 min on 16 vCPUs (AMD EPYC).", "Our DFT code, r²SCAN single point with band energies (11 atoms, 75 k-points, bands at 4 k-points): 20 s on 4 vCPUs (Intel Xeon).", "Our DFT code, r²SCAN DFPT Γ-point phonons, permittivity and Born charges with their ground state (11 atoms, 5×5×5 k-mesh, 7×7×7 k-mesh for the density and further k-points of its own for the field's response): 3.6 min on 16 vCPUs (Intel Xeon).", "pydefect, finite-size charge corrections, 19 runs: 1 to 3 s each on 4 vCPUs (AMD EPYC), summing to 47 s.", "Its runs, timed or not, include those on the perfect crystal, and any on an element, but not those behind its hull of competing phases."]}}